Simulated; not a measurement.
{"formula": "Ag2Cr2O7", "space_group": "C2/m", "property": "band gap under pressure", "method": {"name": "r²SCAN, from cells of slightly less and more volume with the shape and atoms relaxed, at 0 K", "program": "dft", "known_error": "In our tests of r²SCAN on nine mostly stiff crystals without moments, the gap's dE/d ln V was on average 1.0 eV from the measured one and its dE/dP 7 meV per GPa, though a soft crystal's error per GPa can be many times that."}, "notes": ["The remaining notes are on the crystal's structure and ground state.", "The gap in r²SCAN is typically 20 to 30% too narrow, by our tests."], "caution": "Some of these results are doubtful; see the notes after them.", "values": {"gap_slope_with_pressure_meV_per_GPa": -51.2, "gap_slope_with_log_volume_eV": 2.59, "least_direct_gap_slope_with_log_volume_eV": null, "hydrostatic_bulk_modulus_GPa": 50.7}, "structure": {"cell": {"a": 7.337, "b": 9.063, "c": 4.885, "beta": 103.05}, "sites": [["Ag", "4g", 0, 0.3042, 0], ["Cr", "4i", 0.2157, 0, 0.4097], ["O", "2c", 0, 0, 0.5], ["O", "4i", 0.3775, 0, 0.6987], ["O", "8j", 0.23, 0.147, 0.2245]], "relaxed_in": "r²SCAN", "starting_structure": "a calculated one from the Alexandria database"}, "ground_state": {"method": "r²SCAN", "program": "dft", "energy_above_hull_meV_per_atom": 0, "band_gap_eV": 1.12, "magnetic_order": "none"}, "notes_on_the_results": {"notes": ["With 2% less and more volume (steps of 0.02 in ln V), and the shape and atoms relaxed, the pressure changes by +1.07 and −0.96 GPa, which is a bulk modulus of 50.7 GPa. Each 1% of volume changes a by 0.28%, b by 0.56% and c by 0.28%, and the angles too.", "The r²SCAN gap changes by −50 meV when squeezed and by +54 meV when stretched, so dE/d ln V is 2.59 eV and dE/dP is −51.2 meV per GPa.", "The least direct gap changes by −63 meV when squeezed and by +43 meV when stretched. Those make no single slope. The squeezed side alone gives a dE/d ln V of 3.17 eV and the stretched side 2.13, and neither counts as a result.", "The remaining notes are on the crystal's structure and ground state.", "The crystal's relaxation moved far from the starting structure.", "The crystal's relaxation began in space group C2/c with 22 atoms in the primitive cell, and ended within 0.03 Å of the higher symmetry of space group C2/m."]}, "run_times": {"this_property": ["r²SCAN relaxation in a fixed cell, 7 runs (11 atoms, 256 k-points): from 10 s (1 step) to 27 s (5 steps) on 16 vCPUs, summing to 1.9 min.", "r²SCAN single point with band energies, 3 runs (11 atoms, 60 k-points): from 15 s (bands at 69 k-points) to 21 s (bands at 73 k-points) on 4 vCPUs (Intel Xeon), summing to 52 s.", "Together these used 34 vCPU-minutes."]}}